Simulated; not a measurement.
{"formula": "KNaCeBr6", "space_group": "P4_2nm", "property": "electric field gradients and quadrupole couplings", "method": {"name": "r²SCAN+rVV10", "program": "dft", "known_error": "In our tests on 74 crystals, 83 quadrupole couplings of various elements lay typically 10% from the measured ones, and within 25% four times in five, though small ones can be far off."}, "notes": ["The gradients are for atoms at rest. Vzz is the tensor's principal value of largest size. A coupling is the size of eQVzz/h, for the isotope's tabulated quadrupole moment Q (Stone, IAEA, INDC(NDS)-0833, 2021). A site's number counts its element's sites in the structure's order.", "Spin–orbit coupling is left out, which can move the gradients at and beside Ce. In our tests it moved some heavy elements' by next to nothing, and Bi's in Bi₂Se₃ by over half.", "The remaining notes are on the crystal's structure and ground state.", "r²SCAN leaves the 4f electron of trivalent Ce at the Fermi level, which can make an insulator a metal. A partly filled 4f shell has several states in r²SCAN, and a calculation can end in one that is up to 0.1 eV per atom above the lowest.", "The gap of a halide in r²SCAN+rVV10 is typically 25 to 35% too narrow, by our tests."], "caution": "Some of these results are doubtful; see the notes after them.", "values": {"sites": {"K": {"Vzz_1e21_V_per_m2": 0.36, "asymmetry": 0.98, "isotope": "39K", "quadrupole_coupling_size_MHz": 0.522, "highest_NQR_line_MHz": 0.3}, "Na": {"Vzz_1e21_V_per_m2": 0.068, "asymmetry": 0.37, "isotope": "23Na", "quadrupole_coupling_size_MHz": 0.172, "highest_NQR_line_MHz": 0.088}, "Ce": {"Vzz_1e21_V_per_m2": 1.44, "asymmetry": 0.29}, "Br1": {"Vzz_1e21_V_per_m2": 9.05, "asymmetry": 0.34, "Vzz_axis": "towards a neighbouring Ce", "isotope": "79Br", "quadrupole_coupling_size_MHz": 67.6, "highest_NQR_line_MHz": 34.4}, "Br2": {"Vzz_1e21_V_per_m2": 10.4, "asymmetry": 0.62, "Vzz_axis": "towards a neighbouring Ce", "isotope": "79Br", "quadrupole_coupling_size_MHz": 78.0, "highest_NQR_line_MHz": 41.4}, "Br3": {"Vzz_1e21_V_per_m2": 11.4, "asymmetry": 0.34, "Vzz_axis": "towards a neighbouring Ce", "isotope": "79Br", "quadrupole_coupling_size_MHz": 85.4, "highest_NQR_line_MHz": 43.5}}}, "structure": {"cell": {"a": 7.007, "c": 13.28}, "sites": [["K", "2a", 0, 0, 0], ["Na", "2a", 0, 0, 0.3315], ["Ce", "2a", 0, 0, 0.6647], ["Br", "4c", 0.1839, 0.1839, 0.5056], ["Br", "4c", 0.2027, 0.2027, 0.81], ["Br", "4c", 0.2194, 0.2194, 0.1769]], "relaxed_in": "r²SCAN+rVV10", "starting_structure": "a calculated one from the Alexandria database"}, "ground_state": {"method": "r²SCAN+rVV10", "program": "dft", "energy_above_hull_meV_per_atom": 41, "magnetic_order": "none"}, "notes_on_the_results": {"notes": ["By Löwdin's projections, Br1's p orbital along the axis of Vzz holds 1.73 electrons, and the two across it 1.86 each on average; Br2's p orbital along the axis of Vzz holds 1.72 electrons, and the two across it 1.86 each on average; Br3's p orbital along the axis of Vzz holds 1.72 electrons, and the two across it 1.86 each on average. These counts move charge from anions to cations, so they compare only between sites with like neighbours, and to about 0.03 electron. In our tests an imbalance of under 0.2 electron followed the gradient poorly.", "Where the asymmetry is near 1, Vzz's sign and axis say little.", "The remaining notes are on the crystal's structure and ground state.", "Its Ce comes out tetravalent, with no moment, which is doubtful in a compound without N, O, F or Cl: in our tests Ce was trivalent in all 30 such compounds that had a gap and a measured structure, though most of their formulas ask for that. So the real crystal, if it exists, may have moments on Ce, and then a narrower gap or none, whatever the method's usual error."]}, "run_times": {"this_property": ["r²SCAN+rVV10 single point with electric field gradients (18 atoms, 64 k-points): 2.6 min on 4 vCPUs (Intel Xeon).", "r²SCAN+rVV10 single point (18 atoms, 64 k-points): 3.5 min on 4 vCPUs (Intel Xeon).", "Together these used 25 vCPU-minutes."]}}